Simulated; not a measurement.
{"material": "amorphous SiO₂/largely crystalline HfO₂ with an oxide layer of 75% W and 25% Sr", "family": "dipole layers between amorphous silica and largely crystalline hafnia", "design": {"dopant": "W", "codopant": "Sr", "share": 25}, "added_cations_1e14_per_cm2": {"Sr": 1.81, "W": 5.44}, "method": "Learned potentials made this structure. NEP89 quenched the two films, and PET-MAD relaxed them, and then, with every mass set to 25 u, melted the middle of the stack at 5000 K, held it at 3200 K for 4.5 ps, cooled it to 1400 K in 9 ps and then to 100 K, and relaxed it. r²SCAN at 500 eV (PAW, Γ point, dipole correction) then relaxed it for up to 12 steps, towards 0.12 eV/Å. Atoms tagged 0 stayed where the potentials put them, and those tagged 2 moved as one body. The undoped stacks' and crystalline oxides' values were calculated beforehand in the DFT code, with the same PAW files. A threshold shift is the vacuum step of a blank, which is the same stack with a layer of HfO₂, less this stack's.", "check_against_measurements": "This method missed its check: for six elements, differences between mean shifts were 0.32 V off, where 0.25 was allowed and predicting no change gives 0.44. That supports a large change's direction, and not its size. The other quantities are unchecked. Measured with Sr alone, in other stacks: the most negative of five caps of unknown dose (Kirsch et al., Applied Physics Letters, 2008), whose shifts were 0.25 to 0.6 V in size (Sivasubramani et al., VLSI Symposium 2007). No measured shift was compared for W.", "limits": "There is no silicon channel, gate metal or fixed charge, and the layer was put at the interface by hand. The potentials have no explicit long-range electrostatics. PET-MAD's energies favour large dipoles more than r²SCAN's do, so it probably exaggerates differences between layers. The slab's free faces can set its gap. The melt's height is fixed by an assumed volume for each oxide, which the added thickness mostly repeats.", "note": "This is one small glass. Its step scatters from glass to glass by 0.6 to 1.2 V, depending on the layer, so only the mean of many is a prediction. A state's shares are as the DFT code divides it among the atoms, and another division would give other shares.", "zero_of_the_shifts": "The blank only adds HfO₂ to HfO₂, which should shift nothing, yet its vacuum step lies 0.26 ± 0.05 V from that of the stack with no layer, for an unknown cause. So the zero of these shifts is unsure by about that much, and those from the blank were mostly more negative than the measured ones.", "threshold_shift_of_all_cells_V": {"mean": -0.501, "standard_error": 0.077, "cells": 128, "mean_from_the_stack_with_no_layer": -0.236}, "r2SCAN": {"vacuum_step_hafnia_less_silica_eV": -1.156, "slab_gap_eV": 3.086, "highest_filled_state_shares": {"Si": 0.0, "O": 0.94, "Hf": 0.05, "W": 0.0, "Sr": 0.0}, "lowest_empty_state_shares": {"Si": 0.0, "O": 0.4, "Hf": 0.04, "W": 0.56, "Sr": 0.0}, "threshold_shift_V": -0.24, "largest_force_left_eV_per_angstrom": 0.068, "dopants": {"Sr": {"effective_coordination_number": 6.01, "oxygen_bond_angstrom": 2.642, "share_of_its_oxygens_on_Si": 0.46, "share_of_its_oxygens_on_Hf": 0.31}, "W": {"effective_coordination_number": 4.38, "oxygen_bond_angstrom": 1.82, "share_of_its_oxygens_on_Si": 0.19, "share_of_its_oxygens_on_Hf": 0.54}}, "Si_O_Si_bridges": 45, "oxygens_on_one_Si": 6, "O_O_bonds": 0}, "structure_from_the_learned_potentials": {"cell_angstrom": [10.5, 10.5, 30.0], "elements": "Si O O Si O O O O O O O O O O Si O O O O Si O Si O Si O O O Si O O Si O Si Si O O O O O Si O O Si Si Si Si Si O O O O O O Si Si O O O Si Si Si Si O O O O O O Si Si O O O O Hf O O Hf Hf O O Hf O O O O O Hf Hf O O Hf Hf O O Hf O O O O O Hf O O O Hf Hf Hf O O Hf O O O Hf O O O O O O O O Hf O Hf Hf Hf Hf O O O O O O O O Hf Hf Hf Hf O O O O W O O O Sr O W O O O W O W O O Sr W O O O O O O W O O O", "tags": "1001111100110100100000001010110110011001000101000001100100111100111110012212212222211111122211212111212122211212122211221122112121112212122211111111111111111111111111111111", "positions_angstrom": [[5.253, 5.331, 9.763], [6.033, 1.217, 6.18], [3.886, 8.082, 8.496], [3.706, 6.654, 11.911], [0.169, 2.294, 11.033], [7.808, 7.848, 11.788], [0.03, 0.685, 9.036], [5.09, 3.796, 10.228], [4.447, 2.524, 7.906], [1.002, 2.716, 5.143], [2.735, 9.39, 16.638], [7.195, 3.811, 15.106], [8.086, 0.843, 7.866], [1.447, 7.973, 9.606], [3.244, 1.565, 8.436], [6.092, 9.52, 7.712], [3.158, 5.57, 12.94], [9.304, 9.105, 7.915], [6.905, 5.936, 5.908], [1.547, 9.244, 5.747], [5.449, 5.414, 8.159], [9.769, 4.477, 8.376], [0.288, 3.91, 7.276], [2.596, 6.413, 5.87], [8.166, 1.926, 13.416], [10.462, 9.365, 5.468], [8.683, 9.843, 10.28], [6.982, 0.121, 6.882], [2.568, 7.898, 11.924], [3.955, 6.136, 10.374], [2.14, 1.703, 5.758], [5.22, 7.121, 12.45], [1.383, 8.642, 11.068], [4.805, 9.402, 8.683], [7.857, 9.764, 5.814], [8.956, 3.194, 9.041], [10.429, 8.199, 11.698], [8.753, 5.523, 7.686], [1.642, 5.239, 5.272], [1.013, 1.137, 10.252], [5.622, 3.816, 6.007], [9.032, 7.354, 5.851], [8.516, 5.862, 6.122], [7.735, 0.368, 13.461], [4.952, 2.414, 6.356], [9.649, 3.468, 10.504], [9.152, 8.893, 6.279], [4.192, 6.049, 5.85], [2.104, 0.169, 5.206], [2.278, 7.878, 5.165], [9.487, 4.816, 5.26], [2.442, 1.787, 9.819], [8.966, 9.976, 12.894], [5.515, 5.344, 6.523], [2.284, 7.912, 8.247], [5.305, 9.68, 10.234], [2.138, 6.531, 7.425], [2.01, 1.713, 7.394], [9.116, 10.44, 8.808], [8.953, 8.965, 11.633], [6.743, 6.652, 11.96], [5.596, 2.745, 11.337], [3.814, 0.082, 8.274], [1.738, 9.137, 7.35], [10.448, 4.819, 9.857], [9.302, 7.325, 14.611], [6.561, 5.98, 10.491], [6.677, 1.642, 10.665], [5.727, 0.402, 11.234], [0.465, 4.179, 5.685], [3.65, 2.209, 5.408], [1.405, 10.265, 11.076], [7.212, 10.132, 24.79], [1.965, 3.12, 24.808], [7.384, 8.598, 20.754], [1.965, 10.125, 24.796], [4.408, 6.618, 24.857], [2.281, 8.336, 20.724], [5.837, 3.121, 23.316], [9.652, 3.124, 24.854], [7.212, 3.128, 24.784], [0.592, 10.126, 23.324], [9.654, 6.628, 24.848], [3.232, 2.844, 20.335], [6.033, 8.447, 19.288], [3.372, 10.072, 21.007], [6.532, 5.307, 18.873], [7.422, 3.972, 17.322], [7.314, 4.67, 20.692], [1.964, 6.628, 24.806], [4.408, 3.115, 24.852], [0.594, 3.127, 23.333], [2.34, 4.758, 20.716], [8.703, 2.981, 21.233], [9.977, 4.875, 23.038], [4.666, 10.075, 19.446], [2.001, 8.373, 22.844], [0.78, 10.059, 21.181], [6.036, 10.268, 21.066], [5.505, 10.287, 17.329], [7.249, 8.375, 22.839], [10.482, 6.605, 19.28], [9.975, 8.377, 23.032], [0.946, 6.641, 21.14], [2.004, 4.878, 22.851], [8.507, 8.376, 24.421], [3.256, 1.368, 24.429], [7.29, 1.6, 20.688], [7.253, 5.94, 16.289], [7.25, 4.883, 22.835], [1.906, 1.302, 20.716], [4.408, 10.118, 24.854], [8.976, 8.066, 19.711], [9.654, 10.126, 24.847], [8.504, 1.376, 24.418], [7.248, 1.376, 22.832], [7.411, 10.483, 14.997], [9.102, 5.33, 20.09], [9.976, 1.379, 23.034], [4.721, 1.369, 23.033], [3.579, 8.33, 18.958], [0.894, 8.499, 19.239], [4.726, 4.872, 23.042], [3.256, 8.368, 24.43], [6.022, 3.145, 21.252], [5.005, 6.63, 19.359], [8.504, 4.875, 24.421], [9.986, 9.989, 19.459], [5.838, 10.121, 23.322], [0.941, 3.152, 21.255], [6.445, 10.367, 12.586], [8.538, 10.362, 20.858], [2.001, 1.38, 22.844], [4.724, 8.369, 23.039], [0.962, 4.731, 19.288], [7.214, 6.627, 24.8], [0.212, 1.473, 19.488], [0.595, 6.626, 23.33], [5.843, 6.622, 23.327], [3.26, 4.869, 24.434], [9.874, 3.384, 19.543], [9.801, 6.771, 17.318], [3.495, 6.585, 20.808], [2.518, 7.024, 15.328], [7.805, 8.722, 16.699], [7.163, 0.175, 16.86], [1.913, 1.226, 15.494], [7.626, 2.988, 19.163], [8.173, 0.118, 18.377], [0.826, 6.256, 13.594], [7.249, 5.666, 13.147], [2.953, 7.52, 16.966], [8.589, 3.855, 11.615], [2.75, 2.488, 17.521], [1.806, 6.6, 17.892], [8.524, 7.188, 16.175], [5.222, 3.602, 17.233], [1.924, 0.505, 17.05], [3.857, 4.784, 19.122], [5.212, 1.621, 19.151], [5.056, 5.088, 14.526], [4.123, 3.002, 18.522], [4.532, 1.478, 11.618], [4.56, 6.725, 17.164], [0.266, 10.492, 17.375], [9.348, 3.896, 17.623], [9.593, 4.401, 13.977], [2.741, 0.465, 18.833], [8.014, 3.822, 13.485], [6.32, 6.601, 21.113], [6.021, 3.473, 12.701], [7.207, 1.93, 16.771]]}, "structure_after_r2SCAN": {"cell_angstrom": [10.5, 10.5, 30.0], "elements": "Si O O Si O O O O O O O O O O Si O O O O Si O Si O Si O O O Si O O Si O Si Si O O O O O Si O O Si Si Si Si Si O O O O O O Si Si O O O Si Si Si Si O O O O O O Si Si O O O O Hf O O Hf Hf O O Hf O O O O O Hf Hf O O Hf Hf O O Hf O O O O O Hf O O O Hf Hf Hf O O Hf O O O Hf O O O O O O O O Hf O Hf Hf Hf Hf O O O O O O O O Hf Hf Hf Hf O O O O W O O O Sr O W O O O W O W O O Sr W O O O O O O W O O O", "tags": "1001111100110100100000001010110110011001000101000001100100111100111110012212212222211111122211212111212122211212122211221122112121112212122211111111111111111111111111111111", "positions_angstrom": [[5.208, 5.34, 9.756], [6.033, 1.217, 6.18], [3.886, 8.082, 8.496], [3.675, 6.685, 11.891], [0.16, 2.31, 11.032], [7.769, 7.865, 11.759], [0.027, 0.691, 9.032], [4.997, 3.804, 10.201], [4.447, 2.524, 7.906], [1.002, 2.716, 5.143], [2.594, 9.438, 16.546], [7.089, 3.8, 15.046], [8.086, 0.843, 7.866], [1.434, 7.982, 9.597], [3.244, 1.565, 8.436], [6.092, 9.52, 7.712], [3.127, 5.597, 12.913], [9.304, 9.105, 7.915], [6.905, 5.936, 5.908], [1.547, 9.244, 5.747], [5.449, 5.414, 8.159], [9.769, 4.477, 8.376], [0.288, 3.91, 7.276], [2.596, 6.413, 5.87], [8.15, 1.953, 13.351], [10.462, 9.365, 5.468], [8.668, 9.855, 10.27], [6.982, 0.121, 6.882], [2.554, 7.933, 11.905], [3.919, 6.159, 10.356], [2.14, 1.703, 5.758], [5.185, 7.166, 12.419], [1.357, 8.655, 11.057], [4.805, 9.402, 8.683], [7.857, 9.764, 5.814], [8.955, 3.196, 9.037], [10.4, 8.203, 11.671], [8.753, 5.523, 7.686], [1.642, 5.239, 5.272], [1.003, 1.15, 10.251], [5.622, 3.816, 6.007], [9.032, 7.354, 5.851], [8.516, 5.862, 6.122], [7.72, 0.4, 13.405], [4.952, 2.414, 6.356], [9.644, 3.483, 10.5], [9.152, 8.893, 6.279], [4.192, 6.049, 5.85], [2.104, 0.169, 5.206], [2.278, 7.878, 5.165], [9.487, 4.816, 5.26], [2.434, 1.79, 9.814], [8.953, 9.989, 12.875], [5.515, 5.344, 6.523], [2.284, 7.912, 8.247], [5.298, 9.668, 10.227], [2.138, 6.531, 7.425], [2.01, 1.713, 7.394], [9.116, 10.444, 8.803], [8.928, 8.97, 11.619], [6.699, 6.674, 11.942], [5.538, 2.749, 11.285], [3.814, 0.082, 8.274], [1.738, 9.137, 7.35], [10.452, 4.823, 9.849], [9.224, 7.342, 14.495], [6.517, 5.966, 10.494], [6.62, 1.662, 10.588], [5.706, 0.416, 11.19], [0.465, 4.179, 5.685], [3.65, 2.209, 5.408], [1.379, 10.276, 11.076], [7.105, 10.193, 24.673], [1.857, 3.182, 24.69], [7.28, 8.663, 20.637], [1.857, 10.186, 24.678], [4.3, 6.679, 24.739], [2.179, 8.402, 20.606], [5.73, 3.182, 23.199], [9.544, 3.186, 24.736], [7.104, 3.189, 24.666], [0.484, 10.187, 23.206], [9.546, 6.689, 24.73], [3.121, 2.897, 20.213], [5.927, 8.495, 19.184], [3.271, 10.139, 20.894], [6.409, 5.318, 18.77], [7.31, 3.994, 17.229], [7.218, 4.72, 20.593], [1.857, 6.689, 24.689], [4.301, 3.177, 24.734], [0.486, 3.188, 23.215], [2.226, 4.818, 20.595], [8.599, 3.044, 21.128], [9.87, 4.937, 22.921], [4.559, 10.132, 19.322], [1.893, 8.434, 22.726], [0.68, 10.121, 21.062], [5.934, 10.334, 20.943], [5.377, 10.294, 17.213], [7.141, 8.436, 22.721], [10.375, 6.656, 19.169], [9.868, 8.438, 22.915], [0.845, 6.698, 21.013], [1.896, 4.939, 22.733], [8.399, 8.437, 24.303], [3.149, 1.429, 24.312], [7.188, 1.648, 20.587], [7.193, 5.961, 16.199], [7.143, 4.944, 22.717], [1.805, 1.359, 20.598], [4.3, 10.179, 24.737], [8.876, 8.117, 19.616], [9.546, 10.187, 24.729], [8.396, 1.437, 24.3], [7.14, 1.438, 22.715], [7.332, 10.532, 14.924], [8.996, 5.38, 19.966], [9.869, 1.44, 22.916], [4.613, 1.43, 22.915], [3.475, 8.391, 18.864], [0.785, 8.572, 19.121], [4.618, 4.933, 22.924], [3.149, 8.429, 24.312], [5.92, 3.2, 21.133], [4.909, 6.674, 19.255], [8.396, 4.937, 24.304], [9.882, 10.046, 19.347], [5.731, 10.183, 23.204], [0.833, 3.211, 21.136], [6.443, 10.393, 12.526], [8.447, 10.42, 20.754], [1.893, 1.442, 22.727], [4.617, 8.431, 22.921], [0.855, 4.776, 19.166], [7.106, 6.688, 24.683], [0.124, 1.526, 19.362], [0.487, 6.688, 23.212], [5.736, 6.683, 23.209], [3.152, 4.93, 24.317], [9.767, 3.434, 19.424], [9.742, 6.851, 17.199], [3.392, 6.641, 20.698], [2.407, 7.025, 15.272], [7.702, 8.748, 16.577], [7.044, 0.19, 16.774], [1.872, 1.242, 15.361], [7.552, 3.014, 19.059], [8.046, 0.115, 18.292], [0.779, 6.189, 13.57], [7.187, 5.685, 13.132], [2.855, 7.582, 16.886], [8.578, 3.901, 11.592], [2.586, 2.567, 17.419], [1.746, 6.655, 17.851], [8.449, 7.223, 16.061], [5.064, 3.664, 17.084], [1.808, 0.581, 16.942], [3.746, 4.831, 19.01], [5.107, 1.686, 19.018], [4.97, 5.125, 14.553], [4.0, 3.052, 18.398], [4.499, 1.468, 11.587], [4.482, 6.814, 17.073], [0.135, 10.593, 17.228], [9.233, 3.969, 17.5], [9.512, 4.405, 13.994], [2.659, 0.522, 18.71], [7.945, 3.846, 13.445], [6.226, 6.657, 20.995], [5.997, 3.48, 12.63], [7.065, 1.943, 16.722]]}, "run_times": ["melt and quench of 2 cells with the learned potential PET-MAD, 64 runs (172 atoms): 2,326 to 5,954 s each on 4 vCPUs (AMD EPYC, Intel Xeon).", "r²SCAN relaxation, 128 runs (172 atoms): 147 to 1,812 s each on 16 vCPUs (AMD EPYC, Intel Xeon).", "HSE06 single point, 4 runs (172 atoms): 486 to 867 s each on 16 vCPUs (AMD EPYC, Intel Xeon)."]}